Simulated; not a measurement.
{"formula": "ZrTi3Bi2", "space_group": "C2/m", "property": "altermagnetism and spin splitting", "method": {"name": "r²SCAN", "program": "dft", "known_error": "Its classing of a given order agreed with a second analysis for all 137 antiferromagnets in our tests, so it is as sure as the calculated order and structure."}, "notes": ["The values leave out spin–orbit coupling.", "The remaining notes are on the crystal's structure and ground state.", "r²SCAN can give a metal moments that are too large, or that the real one lacks, and can choose the wrong order."], "caution": "The crystal's structure or ground state is in some doubt; see the notes after the results.", "structure": {"cell": {"a": 17.435, "b": 3.792, "c": 10.211, "beta": 122.89}, "sites": [["Zr", "4i", 0.1108, 0, 0.0676], ["Ti", "4i", 0.0432, 0, 0.6767], ["Ti", "4i", 0.3247, 0, 0.0969], ["Ti", "4i", 0.4086, 0, 0.4673], ["Bi", "4i", 0.2308, 0, 0.7478], ["Bi", "4i", 0.4726, 0, 0.8028]], "relaxed_in": "r²SCAN", "starting_structure": "a calculated one from the Alexandria database"}, "values": {"is_altermagnet": false, "largest_spin_moment_within_a_sphere_μB": 1.02}, "ground_state": {"method": "r²SCAN", "program": "dft", "energy_above_hull_meV_per_atom": 103, "magnetic_order": "antiferromagnetic"}, "notes_on_the_results": {"notes": ["In the calculated order, spins are opposed in all of the Ti3–Ti3 pairs at 2.88 Å and in half of the Ti2–Ti2 pairs at 2.95 Å. An element's sites are numbered as they come in the structure. The real crystal's pattern can be another.", "It isn't an altermagnet, since a translation takes one spin's atoms to the other's, which makes the two spins' bands the same at every k-point. None of the orders that were searched is one.", "The remaining notes are on the crystal's structure and ground state.", "In its magnetic order, a distortion strains the crystal by up to 0.3% and shifts atoms by up to 0.06 Å, which is averaged out in the structure that is given."]}}